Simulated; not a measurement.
{"series": "Reduction of M(IV) with 1 × fluoride, at a net charge of 0, to M(II), with no proton", "what_changes": "the element M", "about": "These values are gathered from the members' own records, and the series may have further members that aren't given here. A pair of members is compared in the methods that have both. The methods disagree on it if two put it in opposite orders, each by more than any stated margin, and it's otherwise too close to tell if one is within that margin. Signs are counted likewise. A percentage is null where the mean size is within the margin. Agreement between methods doesn't show that they're right.", "quantities": [{"quantity": "standard potential against the hydrogen electrode, in V, with no outer waters", "methods_and_checks": ["Single points in def2-TZVPD and SMD water, with any CCSD(T) in a local approximation (DLPNO) and near its basis limit, on B3LYP-D4's structures and vibrations of the lowest forms that a learned potential proposed, at 25 °C. Each species' form was chosen by ωB97M-V, allowing for outer waters, and so needn't be its lowest without them, or in another method. Against 76 potentials that were measured, or follow from measured constants, ωB97M-V's values with no outer waters were 0.47 V off on average (83% of their mean size), with a mean error of +0.43. The other methods' average misses were: PBE0-D3(BJ) 0.36, r²SCAN-D4 0.27, LC-ωPBE-D3(BJ) 0.44, CCSD(T) 0.29 (on 12). Between like-charged cases that differ only in the ion or the ligand, the 104 changes were off by 29% of their measured mean size, and 99% of the 83 of 0.2 V or more had the right sign. Within one oxidation state, the 46 changes were off by 18% of their measured mean size, and 100% of the 35 of 0.2 V or more had the right sign. The check of ωB97M-V, whose marks were 0.3 V, 50% and 85%, was missed."], "members": [{"member": "Ge", "note": "[GeF(OH)₃(H₂O)] + 2 e⁻ ⇌ [GeOF(OH)]²⁻ + 2 H₂O.", "ωB97M-V": -1.03, "PBE0-D3(BJ)": -1.16, "r²SCAN-D4": -1.21, "LC-ωPBE-D3(BJ)": -1.26, "CCSD(T)": -1.07}, {"member": "Sn", "note": "[SnF(OH)₃(H₂O)₂] + 2 e⁻ ⇌ [SnF(OH)₃]²⁻ + 2 H₂O.", "ωB97M-V": -0.49, "PBE0-D3(BJ)": -0.59, "r²SCAN-D4": -0.66, "LC-ωPBE-D3(BJ)": -0.73, "CCSD(T)": -0.67}], "agreement": {"margin": 0.05, "all methods": {"on_each_member's_sign": {"agree": 2, "disagree": 0}, "on_each_pair's_order": {"agree": 1, "disagree": 0}}, "PBE0-D3(BJ) against ωB97M-V": {"on_each_member's_sign": {"agree": 2, "disagree": 0}, "on_each_pair's_order": {"agree": 1, "disagree": 0}, "mean_difference": -0.115, "mean_absolute_difference_as_percent_of_the_mean_size": 15.1, "mean_absolute_difference_in_changes_between_members_as_percent_of_their_mean_size": 5.6}, "r²SCAN-D4 against ωB97M-V": {"on_each_member's_sign": {"agree": 2, "disagree": 0}, "on_each_pair's_order": {"agree": 1, "disagree": 0}, "mean_difference": -0.175, "mean_absolute_difference_as_percent_of_the_mean_size": 23.0, "mean_absolute_difference_in_changes_between_members_as_percent_of_their_mean_size": 1.9}, "LC-ωPBE-D3(BJ) against ωB97M-V": {"on_each_member's_sign": {"agree": 2, "disagree": 0}, "on_each_pair's_order": {"agree": 1, "disagree": 0}, "mean_difference": -0.235, "mean_absolute_difference_as_percent_of_the_mean_size": 30.9, "mean_absolute_difference_in_changes_between_members_as_percent_of_their_mean_size": 1.9}, "CCSD(T) against ωB97M-V": {"on_each_member's_sign": {"agree": 2, "disagree": 0}, "on_each_pair's_order": {"agree": 1, "disagree": 0}, "mean_difference": -0.11, "mean_absolute_difference_as_percent_of_the_mean_size": 14.5, "mean_absolute_difference_in_changes_between_members_as_percent_of_their_mean_size": 25.9}}}]}